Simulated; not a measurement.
{"property": "formation energy and charge levels of a defect in a 2D semiconductor or insulator", "host": "monolayer MoS₂ (2H)", "formula": "MoS2", "defect": "Se on a site of S beside Se on a site of S across the layer", "symbol": "Se_S–Se_S(across)", "series": ["Atoms on a site of S, beside another of the same across the layer, in monolayer MoS₂, with what is put in changing", "Monolayers with Se on the site of an anion beside Se on the site of an anion across the layer, with the host changing"], "method": "Plane-wave PAW DFT in our DFT code, on a free-standing monolayer that repeats only in its plane, with no symmetry and no vibrations. r²SCAN+rVV10 made 58 rough relaxations in a cell of 48 sites at one k-point, from different sites, remade bonds, random moves and net spins, and from the lowest neutral shapes among 120 relaxations in a learned potential. The search had no starts from the learned potential PET-MAD. In 3,051 other cases its starts gave a neutral form over 0.1 eV (4% of a typical gap) below the other first starts' in 1.0%, and such a form of another defect in 2.4%. That test covered only neutral states. r²SCAN+rVV10 relaxed the lowest few at each charge in the main cell of 108 sites at Γ, and HSE06, which has no dispersion here, relaxed the lowest few of those, and each charge's shape at the next. r²SCAN+rVV10 also tried HSE06's lowest. rev-vdW-DF2 relaxed only r²SCAN+rVV10's lowest, or failing that HSE06's. Each of these three functionals has its own lattice, which is held. Forces were brought under 0.025 eV/Å. The charges from −2 to +2 were tried. The screened hybrid is a single point on HSE06's structure. It is r²SCAN with a share of exact exchange that follows the sheet's calculated screening, from 6% at short range to 100% at long range. Spin–orbit coupling is only in the values that name it, which are single points with any moment along the normal. Each listed charge's lowest state in the main cell was tested by our DFT code's search for lower electronic states. A charged cell is corrected to a lone defect by our own form of the dielectric-slab correction (after Komsa and others, Phys. Rev. X 4, 031044), with r²SCAN+rVV10's static polarisabilities and the far atoms' potentials.", "lab_check_and_known_error": "This kind missed its lab check for levels, sites and ionisation energies, and passed it for the type of doping. The levels were measured by tunnelling in Mo and W dichalcogenides on substrates, while these sheets are free, and are themselves uncertain by 0.1 to 0.35 eV. With spin–orbit shifts added, HSE06's one-electron levels missed 21 measured depths by 0.30 eV on average (14% of the gap, against a mark of 10%), mostly by being shallower, and ordered 87% of clearly different pairs rightly. Its charge transition levels missed 12 by 0.29 eV (15%), the screened hybrid's by 0.27 (14%), and both ordered only 55% rightly. HSE06 had the measured type of doping in 24 of 26 cases, and the site, shape or spin in 10 of 14, some of them measured on thicker crystals, and two hosts' ionisation energies missed by 3% on average. Before doubtful measurements were set aside those were 25 of 29, 10 of 15 and, for three hosts, 6%. No formation energy was checked against a measurement. In r²SCAN+rVV10, and mostly in Mo and W dichalcogenides, a cell about twice as large moved formation energies and levels by 0.02 eV on average (under 1% of the mean energy or gap), though a shallow carrier's can move by 0.2. In that functional VASP repeated 49 formation energies to 0.02 eV on average (0.7% of their mean size), and 99 levels to under 0.01 eV (0.3% of the gap). In 59 cases from across this kind, a search with three times the starts found an HSE06 state that was over 0.1 eV lower (4% of a typical gap) at 10 of 195 charges, by up to 0.85 eV, though at none in a Mo or W dichalcogenide.", "definitions": "A defect counts as named while its guests stay near their sites and no other atom leaves its own by most of a bond. Other defects of the same atoms, such as swaps, weren't searched in full. Charge transition levels are thermodynamic, between the lowest shapes and spins found at each charge, and include the weakly screened energy of charging a sheet in vacuum. Of the band gaps, only the screened hybrid's and G₀W₀'s have that energy too, so a level just beyond another method's edge (a negative depth) can be inside a free sheet's gap. The screened hybrid's depths can be a few tenths of an eV too large, as its gap is mostly wider than G₀W₀'s and lacks spin–orbit coupling. A substrate or a dielectric would narrow the gap, and make donors and acceptors shallower. A carrier spreads over the cell if its mean weight on the outer half of the atoms is over 60% of that on all. A charge that is only such a carrier isn't counted, and a method that doesn't hold a charge has no value for its levels. A defect that is positive at mid-gap acts as a donor, and one that is negative as an acceptor, while a neutral one may still be a deep trap. There two charges are given where a level lies within 0.1 eV, and a neutral defect's spread carrier counts as given up. The screening length is 2π times the in-plane polarisability. One-electron levels are Kohn–Sham eigenvalues above that method's valence band, aligned by the far atoms with no charge correction. They're among the ten bands on either side of the last filled one, less those that spread over the cell. Without spin or spin–orbit coupling each holds two electrons. HSE06's solid reservoirs have r²SCAN+rVV10's cells, which are scaled to its own minimum unless they hold layers, chains or molecules. In a limit that is rich in one of the host's elements, the monolayer sets the other's, and no further compound is considered. A method in which the monolayer is unstable against its elements has no such limits. Heights count from the bent sheet, and nearest atoms are in Å from the defect's middle, with z along the normal. Moments are Hirshfeld's. A small v is a vacancy.", "notes": ["At the charge +2, r²SCAN+rVV10 didn't hold a further hole at the defect.", "At the charge +1, r²SCAN+rVV10 didn't hold a further hole at the defect.", "At the charge -1, r²SCAN+rVV10 didn't hold a further electron at the defect.", "At the charge -2, r²SCAN+rVV10 didn't hold a further electron at the defect."], "host_values": {"lattice_constants_Å": {"HSE06": [3.15], "r²SCAN+rVV10": [3.172], "rev-vdW-DF2": [3.17]}, "bonds_in_HSE06_Å": {"Mo–S": [2.39]}, "band_gap_eV": {"HSE06": 2.22, "screened hybrid": 2.75, "r²SCAN+rVV10": 1.77, "rev-vdW-DF2": 1.73, "r²SCAN+rVV10 with spin–orbit coupling": 1.73, "G₀W₀ from r²SCAN, on HSE06's structure": 2.49}, "valence_band_from_the_vacuum_eV": {"HSE06": -6.38, "screened hybrid": -6.66, "r²SCAN+rVV10": -6.16, "rev-vdW-DF2": -6.16, "r²SCAN+rVV10 with spin–orbit coupling": -6.12}, "static_screening_length_in_r²SCAN+rVV10_Å": 42.2, "formation_energy_eV_per_formula_unit": {"HSE06": -2.92, "r²SCAN+rVV10": -2.78, "rev-vdW-DF2": -2.68}}, "formation_energy_when_neutral_eV": {"from solid Se (P3_121) and α-S": {"HSE06": 0.62, "r²SCAN+rVV10": 0.74, "rev-vdW-DF2": 0.83}, "on the two limits": "They are lower bounds, since a guest's own compounds with the host's elements may form first, which can raise them by several eV.", "Mo-rich, with Se from solid Se (P3_121)": {"HSE06": -2.3, "r²SCAN+rVV10": -2.04, "rev-vdW-DF2": -1.84}, "S-rich, with Se from solid Se (P3_121)": {"HSE06": 0.62, "r²SCAN+rVV10": 0.74, "rev-vdW-DF2": 0.83}}, "energy_to_part_it_into_its_two_neutral_defects_eV": {"HSE06": -0.01, "r²SCAN+rVV10": -0.01, "rev-vdW-DF2": -0.02}, "charge_with_the_Fermi_level_at_mid_gap": {"HSE06": "0", "screened hybrid": "0", "r²SCAN+rVV10": "0", "rev-vdW-DF2": "0"}, "charges_stable_within_the_gap": {"HSE06": [0], "screened hybrid": [0]}, "charge_transition_levels": [], "agreement_of_the_methods": "HSE06, r²SCAN+rVV10 and rev-vdW-DF2 agree on the sign of the formation energy from the elements, and span 0.21 eV, or 25% of the largest. HSE06, screened hybrid, r²SCAN+rVV10 and rev-vdW-DF2 agree on its charge at mid-gap.", "states": [{"charge": 0, "method": "HSE06", "net_spin_μB": 0, "structure": "One Se lies 0.13 Å outwards from a site of S, with 3 Mo at 2.51 Å. One Se lies 0.13 Å outwards from a site of S, with 3 Mo at 2.51 Å. The two sites are 3.10 Å apart, one above the other. The Se and the other Se are 3.36 Å apart.", "Bader_charges_e": ["Se -0.45", "Se -0.45"], "one_electron_levels_in_the_gap_eV": {"HSE06": [], "r²SCAN+rVV10 with spin–orbit coupling": []}, "nearest_atoms": ["Se 0.00 0.00 1.68", "Se 0.00 0.00 -1.68", "Mo 0.00 -1.86 0.00", "Mo 1.61 0.93 0.00", "Mo -1.61 0.93 0.00", "S -1.58 2.75 1.55", "S -1.58 2.75 -1.55", "S 1.59 -2.75 1.55", "S 1.59 -2.75 -1.55", "S 3.17 0.00 1.55", "S 3.17 0.00 -1.55", "S 1.58 2.75 1.55", "S 1.58 2.75 -1.55", "S -3.17 0.00 1.55", "S -3.17 0.00 -1.55", "S -1.59 -2.74 1.55", "S -1.59 -2.75 -1.55"]}], "run_times": ["r²SCAN+rVV10 single point in our DFT code (48 atoms): 16 s on 4 vCPUs (AMD EPYC).", "r²SCAN+rVV10 rough relaxations of the search, up to eight in turn, in our DFT code, 14 runs (48 atoms): 30 to 1,081 s each on 4 vCPUs (AMD EPYC 9755).", "relaxations with a learned potential, and not DFT (48 atoms): 2 s on one shared H100.", "r²SCAN+rVV10 single point in our DFT code, 3 runs (108 atoms): 25 to 57 s each on 16 vCPUs (AMD EPYC, AMD EPYC 9755).", "r²SCAN+rVV10 relaxation in our DFT code, 8 runs (108 atoms): 55 to 269 s each on 16 vCPUs (AMD EPYC 9755, Intel Xeon 6975P-C).", "HSE06 single point in our DFT code (108 atoms): 13 s on one H200.", "HSE06 relaxation in our DFT code (108 atoms): 11 s on one H100.", "HSE06 search for a lower electronic state in our DFT code (108 atoms): 44 s on one H100.", "r²SCAN+rVV10 search for a lower electronic state in our DFT code (108 atoms): 454 s on 16 vCPUs (AMD EPYC 9755).", "screened hybrid single point in our DFT code (108 atoms): 22 s on one H200.", "screened hybrid single point with a search for a lower electronic state in our DFT code (108 atoms): 30 s on one H100.", "rev-vdW-DF2 single point in our DFT code (108 atoms): 21 s on 16 vCPUs (AMD EPYC).", "rev-vdW-DF2 relaxation with a search for a lower electronic state in our DFT code (108 atoms): 99 s on 16 vCPUs (AMD EPYC 9755).", "r²SCAN+rVV10 spin–orbit single point in our DFT code (108 atoms): 10 s on one H200.", "r²SCAN+rVV10 spin–orbit single point with a search for a lower electronic state in our DFT code (108 atoms): 16 s on one H100."]}